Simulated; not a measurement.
{"formula": "Ra2CeRuO6", "space_group": "Fm-3m", "property": "electric field gradients and quadrupole couplings", "method": {"name": "r²SCAN", "program": "dft", "known_error": "In our tests on 74 crystals, none a known magnet or with a U, 83 quadrupole couplings lay typically 10% from the measured ones, but small ones can be far off, and in four salts with nearly degenerate d orbitals Fe's Mössbauer splittings were mostly 1.6 to 3 times too large."}, "notes": ["The gradients are for atoms at rest. Vzz is the tensor's principal value of largest size. A coupling is the size of eQVzz/h, for the isotope's tabulated quadrupole moment Q (Stone, IAEA, INDC(NDS)-0833, 2021).", "Spin–orbit coupling is left out, which can move the gradients at and beside Ce. In our tests it moved some heavy elements' by next to nothing, and Bi's in Bi₂Se₃ by over half.", "We haven't compared a gradient at Ra with measurement, so the known error doesn't cover it.", "The gradients are those of the magnetic state, whose order, uneven filling of the orbitals or slight distortion can give a site a gradient or an asymmetry that the structure's symmetry forbids. Where it makes a site's atoms differ, the largest is given. An NQR line leaves out the hyperfine field of that order, which would split it.", "The remaining notes are on the crystal's structure and ground state.", "Nearly all the compounds of Ra from which the hull is built are copies of like elements' compounds, so a missing competing phase is likelier than usual.", "The magnetic orders were compared without spin–orbit coupling, which is strong on Ru, and can change which is lowest.", "r²SCAN can choose the wrong magnetic order, or give one to a crystal that really has none."], "caution": "The crystal's structure or ground state is in some doubt; see the notes after the results.", "structure": {"cell": {"a": 8.511}, "sites": [["Ra", "8c", 0.25, 0.25, 0.25], ["Ce", "4a", 0, 0, 0], ["Ru", "4b", 0.5, 0.5, 0.5], ["O", "24e", 0.264, 0, 0]], "relaxed_in": "r²SCAN", "starting_structure": "a guess, made by putting other elements into another crystal's structure, with its cell estimated from like compounds, by learned potentials and a fit to DFT's volumes"}, "values": {"sites": {"Ra": {"Vzz_1e21_V_per_m2": -4.32, "asymmetry": 0.0}, "Ce": {"Vzz_1e21_V_per_m2": null}, "Ru": {"Vzz_1e21_V_per_m2": -15.3, "asymmetry": 0.0, "isotope": "101Ru", "quadrupole_coupling_size_MHz": 170, "highest_NQR_line_MHz": 51.1}, "O": {"Vzz_1e21_V_per_m2": 5.09, "asymmetry": 0.21, "Vzz_axis": "along ⟨100⟩ (along its bonds to Ce and Ru)", "isotope": "17O", "quadrupole_coupling_size_MHz": 3.15, "highest_NQR_line_MHz": 0.937}}}, "ground_state": {"method": "r²SCAN", "program": "dft", "energy_above_hull_meV_per_atom": 5, "magnetic_order": "ferromagnetic"}, "notes_on_the_results": {"notes": ["In 10²¹ V/m², Vzz comes out as −1.23 (asymmetry 0.00) at Ce. That isn't given as a value, since the f shell may be partly filled, and this calculation can't be relied on for which of its orbitals are filled.", "By Löwdin's projections, O's p orbital along the axis of Vzz holds 1.53 electrons, and the two across it 1.68 each on average. These counts move charge from anions to cations, so they compare only between sites with like neighbours, and to about 0.03 electron. In our tests an imbalance of under 0.2 electron followed the gradient poorly.", "The remaining notes are on the crystal's structure and ground state.", "A distortion to a lower symmetry strains the crystal by up to 0.7% and shifts atoms by up to 0.02 Å, which is averaged out in the structure that is given.", "Without a U, the gap in r²SCAN of a compound with moments on an open d shell can be several times too narrow."]}, "run_times": {"this_property": ["r²SCAN single point with electric field gradients (10 atoms, 7×7×7 k-mesh, spin-polarised): 58 s on 4 vCPUs (Intel Xeon).", "r²SCAN single point (10 atoms, 7×7×7 k-mesh, spin-polarised): 86 s on 4 vCPUs (Intel Xeon).", "Together these used 9.6 vCPU-minutes."]}}